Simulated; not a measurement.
{"formula": "Ca2CuGe3", "space_group": "Pmm2", "property": "optical response and colour of a metal", "method": {"name": "r²SCAN", "program": "our DFT code", "known_error": "In our tests on 21 metals, its reflectance near 633 nm missed the measured one by 4 percentage points in the median, but by 19 to 28 in copper, TiN and AuAl₂, and in an earlier test by 38 in VN."}, "notes": ["The spectrum is that of independent particles, without local fields or spin–orbit coupling. The free electrons' damping isn't calculated, but taken as 0.1 eV. The transitions between bands are smeared by 0.1 eV, and their lifetimes, which would smooth peaks and dips, are left out.", "The lowest plasmon is taken as the first energy at which ε₁ rises through zero with an ε₂ under 2, or under 5 if that zero is sharp. The strongest peak of energy loss can lie far higher. Over 8 eV ε₁ often grazes zero, so the plasmon can be many eV wide, and another zero could have counted. Its energy hasn't been tested against measurement."], "structure": {"cell": {"a": 4.178, "b": 4.336, "c": 7.132}, "sites": [["Ca", "1a", 0, 0, 0], ["Ca", "1c", 0.5, 0, 0.4971], ["Cu", "1b", 0, 0.5, 0.3204], ["Ge", "1b", 0, 0.5, 0.6469], ["Ge", "1d", 0.5, 0.5, 0.1809], ["Ge", "1d", 0.5, 0.5, 0.8386]], "relaxed_in": "r²SCAN", "starting_structure": "a calculated one from the Alexandria database"}, "values": {"unscreened_plasma_energy_of_free_electrons_eV": 3.19, "least_unscreened_plasma_energy_over_polarisations_eV": 2.81, "polarisation_of_plasmon_and_onset": "along b", "lowest_plasmon_eV": 14.2, "interband_onset_eV": null, "reflectance_percent": {"450 nm": 48, "550 nm": 44, "633 nm": 39, "650 nm": 38}, "permittivity_at_633_nm": {"ε1": 14, "ε2": 16}, "interband_ε2": {"0.5 eV": 17, "0.75 eV": 18, "1 eV": 13, "1.25 eV": 16, "1.5 eV": 9.1, "2 eV": 17, "3 eV": 14, "5 eV": 7.2}, "colour_CIELAB": {"L*": 72, "a*": -2, "b*": -4, "C*": 5}, "sunlight_absorbed_by_an_opaque_piece_percent": 55, "daylight_through_a_10_nm_film_percent": 36, "width_of_hyperbolic_range_eV": 0.0, "absorption_of_a_small_sphere_in_water_um2_per_um3": {"400 to 700 nm": 9.6, "700 to 1350 nm": 8.9}, "mean_interband_ε2_from_800_to_2500_nm": 15}, "ground_state": {"method": "r²SCAN", "program": "our DFT code", "energy_above_hull_meV_per_atom": 40, "magnetic_order": "none"}, "repeats": [{"of": "a metal's optical spectrum", "report": ["Where the record gives no value, any figure that this repeat has for it isn't a value either.", "Optical spectrum by independent particles, in VASP with r²SCAN, on the structure that r²SCAN relaxed in our DFT code, without local fields or spin–orbit coupling. It takes from our DFT code what the highest bands add to ε₁. The free electrons' damping isn't calculated, but taken as 0.1 eV. VASP smears the transitions by 0.25 eV, against 0.1 in our DFT code, so more of the lowest ones' absorption can show at 0.5 eV.", "The free electrons' plasma energy is 3.19 eV (3.3 along a, 3.4 along b and 2.7 along c). The plasmon is given for light polarised along b, where the crystal conducts best. That polarisation's ε₁ first rises through zero at 1.35 eV, but with an ε₂ of 3.3 that is too damped to count as a plasmon. With such a loss a zero counts only if its width is under a fifth of its energy, and this one's width is 0.53 eV. The lowest zero that is sharp, or has little loss, is the plasmon at 14.22 eV.", "The transitions between bands give a mean ε₂ of 19 at 0.5 eV, 16 at 1 eV, 16 at 2 eV, 14 at 3 eV and 7.1 at 5 eV. Up to 8 eV, it has a peak of 18 at 2.3 eV. For light polarised along b, their ε₂ is already over 1 at 0.3 eV, the lowest energy that is looked at, so no onset is given. A clear window, in which it stays under 1 just above the plasmon, is looked for only where the plasmon lies under 5 eV.", "At 633 nm (1.96 eV) the mean ε is 11 + 15i, which carries no surface plasmon at this wavelength, so that the quality −ε₁/ε₂ counts as 0, and a flat surface reflects 39%, as a mean over polarisations. By axis, ε is 9.2 + 16i along a, 5.1 + 2.3i along b and 18 + 27i along c. By axis it reflects 45% along a, 18% along b and 54% along c, a contrast of 36 points.", "It reflects 47% at 450 nm, 43% at 550 nm and 38% at 650 nm. In daylight that is a lightness L* of 71, with a* = −2 (red is positive and green negative) and b* = −5 (yellow is positive and blue negative), for a chroma of 5.", "An opaque piece absorbs 55% of sunlight (AM1.5G).", "A sphere of it in water, far smaller than the wavelength, has a cross-section for absorption, in μm² for each μm³, of 9.8 from 400 to 700 nm and 9.0 from 700 to 1350 nm, as means over photon energy. Between 0.5 and 5 eV its most prominent peak is at 1.21 eV, where it is 12 and ε is −2.1 + 4.0i for the polarisation that absorbs most. By 5 eV it has risen further, to 68. The sphere's plasmon needs ε₁ near −3.5 and a small ε₂.", "From 800 to 2500 nm the transitions between bands give a mean ε₂ of 15. Within that range their ε₂ is 19 at 0.5 eV, 16 at 0.75 eV, 16 at 1 eV, 15 at 1.25 eV and 10 at 1.5 eV.", "From 2.40 eV to 6.53 eV, ε₁ is negative for one polarisation and positive for another, and that is the widest of several such stretches. But to count as hyperbolic it has to be larger in size than ε₂ in both, and no such range is 0.05 eV wide. Within that stretch it comes nearest at 3.74 eV, where ε is −4.9 + 11i along a, 5.2 + 9.2i along b and −3.1 + 11i along c.", "These values are from the mean of the spectra on several k-meshes, whose plasma energies are 3.2, 3.2 and 3.2 eV."]}], "notes_on_the_results": {"notes": ["A reflectance is a flat surface's at normal incidence, and the colour is that of its mirror reflection in daylight. They and ε are means over polarisations. The film is free-standing, and the sunlight is AM1.5G. The sphere is far smaller than the wavelength, and a value for a range is a mean over photon energy.", "The crystal is so anisotropic that the film is calculated from the whole tensor of ε, and not from its mean. The film's value is the daylight that passes through flat grains which are much wider than the wavelength, averaged over all their orientations, for unpolarised light that falls face on. A single crystal 10 nm thick would pass 17 to 47%, depending on its orientation. A film whose grains are far smaller than its thickness would pass 27%, by Bruggeman's effective medium. We haven't tested either model of the grains against a measured film, and grains of a size between them can give a value outside both.", "The free electrons' plasma energy is 3.19 eV (3.3 along a, 3.4 along b and 2.8 along c). The plasmon is given for light polarised along b, where the crystal conducts best. That polarisation's ε₁ first rises through zero at 1.32 eV, but with an ε₂ of 3.2 that is too damped to count as a plasmon. With such a loss a zero counts only if its width is under a fifth of its energy, and this one's width is 0.49 eV. The lowest zero that is sharp, or has little loss, is the plasmon at 14.20 eV.", "Up to 8 eV, the mean ε₂ of the transitions between bands has local peaks of 22 at 0.6 eV and 19 at 2.2 eV. For light polarised along b, the ε₂ of the transitions between bands is already over 1 at 0.3 eV, the lowest energy that is looked at, so no onset is given. A clear window, in which it stays under 1 just above the plasmon, is looked for only where the plasmon lies under 5 eV.", "At 633 nm, by axis, ε is 11 + 17i along a, 5.3 + 2.2i along b and 27 + 28i along c. Depending on the polarisation, it reflects 45% along a, 18% along b and 55% along c, a contrast of 38 points by the unrounded values.", "Between 0.5 and 5 eV, a small sphere of it in water absorbs with its most prominent peak at 1.16 eV, where its cross-section for each volume is 13 μm² per μm³ and ε is −2.6 + 3.7i for the polarisation that absorbs most. By 5 eV that cross-section has risen further, to 68. The sphere's plasmon needs ε₁ near −3.5 and a small ε₂.", "From 2.34 eV to 5.54 eV, ε₁ is negative for one polarisation and positive for another, and that is the widest of several such stretches. But to count as hyperbolic it has to be larger in size than ε₂ in both, and no such range is 0.05 eV wide. Within that stretch it comes nearest at 3.80 eV, where ε is −5.0 + 11i along a, 4.2 + 9.0i along b and −2.7 + 11i along c.", "The remaining notes are on the crystal's structure and ground state.", "The crystal lies 40 meV per atom above another structure of this formula, one from Alexandria in space group Fmmm."]}, "run_times": {"this_property": ["Our DFT code, r²SCAN single point with independent-particle optics (6 atoms, 420 k-points, 105-point k-mesh for the optics, 90 bands, k·p interpolation between the k-points): 82 s on 4 vCPUs (Intel Xeon)."]}}